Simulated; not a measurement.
{"formula": "Y2Cd3Pb3", "space_group": "Pmmm", "property": "Bader charges", "method": {"name": "r²SCAN, with Bader's analysis of the density", "program": "our DFT code", "known_error": "In our tests on over 100 crystals, our DFT code's and VASP's mean charges of an element differed by 0.01 e in the median, and by about 0.3 e at most, in perchlorates, where our DFT code's match a calculation with all the electrons."}, "notes": ["Sites are numbered by element in the order of the structure's list, and are given only where an element's atoms differ by 0.05 e or more.", "A Bader charge is not an oxidation state: in a salt it's usually smaller, and in an alloy it also counts how the atoms share the space.", "Our own script averages the atoms' charges, and gives any maximum of the density on a bond between two like atoms of a non-metal or metalloid to those atoms.", "Electrons between the atoms, as in an electride, count as an atom's unless the density has a maximum there.", "The values leave out spin–orbit coupling."], "structure": {"cell": {"a": 4.604, "b": 4.948, "c": 9.02}, "sites": [["Y", "2q", 0, 0, 0.2507], ["Cd", "1e", 0, 0.5, 0], ["Cd", "2t", 0.5, 0.5, 0.2364], ["Pb", "1b", 0.5, 0, 0], ["Pb", "1d", 0.5, 0, 0.5], ["Pb", "1g", 0, 0.5, 0.5]], "relaxed_in": "r²SCAN", "starting_structure": "a calculated one from the Alexandria database"}, "values": {"mean_charges_e": {"Y": 1.53, "Cd": -0.32, "Pb": -0.71}, "charges_of_unlike_sites_e": {"Cd1": -0.36, "Cd2": -0.29, "Pb1": -0.81, "Pb2": -0.73, "Pb3": -0.57}, "mean_basin_volumes_Å3": {"Y": 17.6, "Cd": 25.3, "Pb": 31.4}}, "ground_state": {"method": "r²SCAN", "program": "our DFT code", "energy_above_hull_meV_per_atom": 8, "magnetic_order": "none"}, "run_times": {"this_property": ["Our DFT code, r²SCAN single point with Bader charges (8 atoms, 450 k-points): 30 s on 4 vCPUs (Intel Xeon)."]}}